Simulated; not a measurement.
{"formula": "YbPdAuSi2", "space_group": "I-4m2", "property": "optical response and colour of a metal", "method": {"name": "r²SCAN", "program": "dft", "known_error": "In our tests on 21 metals, its reflectance near 633 nm missed the measured one by 4 percentage points in the median, but by 19 to 28 in copper, TiN and AuAl₂, and in an earlier test by 38 in VN."}, "notes": ["The spectrum is that of independent particles, without local fields or spin–orbit coupling. The free electrons' damping isn't calculated, but taken as 0.1 eV. The transitions between bands are smeared by 0.1 eV, and their lifetimes, which would smooth peaks and dips, are left out.", "A reflectance is a flat surface's at normal incidence, and the colour is that of its mirror reflection in daylight. They and ε are means over polarisations. The film is free-standing and has that mean ε, and the sunlight is AM1.5G. The sphere is far smaller than the wavelength, and a value for a range is a mean over photon energy. The dip is the lowest clear local minimum from 390 to 750 nm, and its place is only rough.", "r²SCAN puts the filled d bands of Au too high, so any transitions from them begin too low, in a true metal by some tenths of an eV. Correlation, which makes the electrons of a narrow f band heavier, is left out, so the real plasma energies are probably lower. r²SCAN misplaces the f levels of Yb, so the transitions from or to them are unreliable.", "The lowest plasmon is taken as the first energy at which ε₁ rises through zero with an ε₂ under 2, or under 5 if that zero is sharp. The strongest peak of energy loss can lie far higher. Over 8 eV ε₁ often grazes zero, so the plasmon can be many eV wide, and another zero could have counted. Its energy hasn't been tested against measurement.", "The remaining notes are on the crystal's structure and ground state.", "r²SCAN binds trivalent Yb too weakly, by about 0.6 eV for each Yb atom beyond its usual error, and divalent YbCl₂ by 0.4, in our tests against measurement. It also puts Yb's filled 4f levels too high, which narrows the gap of a compound of divalent Yb or closes it."], "caution": "The crystal's structure or ground state is in some doubt; see the notes after the results.", "structure": {"cell": {"a": 4.205, "c": 9.985}, "sites": [["Yb", "2a", 0, 0, 0], ["Pd", "2c", 0, 0.5, 0.25], ["Au", "2d", 0, 0.5, 0.75], ["Si", "4e", 0, 0, 0.3849]], "relaxed_in": "r²SCAN", "starting_structure": "a calculated one from the Open Quantum Materials Database"}, "values": {"unscreened_plasma_energy_of_free_electrons_eV": 4.83, "least_unscreened_plasma_energy_over_polarisations_eV": 4.59, "polarisation_of_plasmon_and_onset": "along c", "lowest_plasmon_eV": 15.24, "interband_onset_eV": null, "reflectance_percent": {"450 nm": 38, "550 nm": 48, "633 nm": 53, "650 nm": 56}, "permittivity_at_633_nm": {"ε1": -4.4, "ε2": 10}, "dip_in_reflectance": {"wavelength_nm": 420, "reflectance_percent": 36}, "interband_ε2": {"0.5 eV": 82, "0.75 eV": 54, "1 eV": 27, "1.25 eV": 21, "1.5 eV": 16, "2 eV": 9.9, "3 eV": 8.7, "5 eV": 7.9}, "plasmonic_quality_−ε1/ε2_at_633_nm": 0.43, "colour_CIELAB": {"L*": 75, "a*": 1, "b*": 10, "C*": 10}, "sunlight_absorbed_by_an_opaque_piece_percent": 40, "daylight_through_a_10_nm_film_percent": 42, "width_of_hyperbolic_range_eV": 0.0, "absorption_of_a_small_sphere_in_water_um2_per_um3": {"400 to 700 nm": 24, "700 to 1350 nm": 6.2}, "mean_interband_ε2_from_800_to_2500_nm": 37}, "ground_state": {"method": "r²SCAN", "program": "dft", "energy_above_hull_meV_per_atom": 0, "magnetic_order": "none"}, "notes_on_the_results": {"notes": ["The free electrons' plasma energy is 4.83 eV (4.6 across c and 5.3 along c). The plasmon is given for light polarised along c, where the crystal conducts best. That polarisation's ε₁ first rises through zero at 2.90 eV, but with an ε₂ of 6.3 that is too damped to count as a plasmon. The lowest zero that is sharp, or has little loss, is the plasmon at 15.24 eV.", "Up to 8 eV, the mean ε₂ of the transitions between bands has local peaks of 82 at 0.5 eV and 10 at 3.3 eV. For light polarised along c, the ε₂ of the transitions between bands is already over 1 at 0.3 eV, the lowest energy that is looked at, so no onset is given. A clear window, in which it stays under 1 just above the plasmon, is looked for only where the plasmon lies under 5 eV.", "At 633 nm, by axis, ε is −2.1 + 10i across c and −8.8 + 11i along c. Depending on the polarisation, it reflects 47% across c and 65% along c, a contrast of 18 points.", "Between 0.5 and 5 eV, a small sphere of it in water absorbs with its most prominent peak at 2.68 eV, where its cross-section for each volume is 31 μm² per μm³ and ε is −2.2 + 5.8i for the polarisation that absorbs most. By 5 eV that cross-section has risen further, to 58. The sphere's plasmon needs ε₁ near −3.5 and a small ε₂.", "From 5.33 eV to 6.56 eV, ε₁ is negative for one polarisation and positive for another, and that is the widest of several such stretches. But to count as hyperbolic it has to be larger in size than ε₂ in both, and no such range is 0.05 eV wide. Within that stretch it comes nearest at 6.23 eV, where ε is −0.89 + 5.2i across c and 0.88 + 5.2i along c.", "The remaining notes are on the crystal's structure and ground state.", "Spin–orbit coupling takes the ground state's density of states at the Fermi level from 0.60 to 1.11 per eV per atom. So large a change may come from a sharp peak, and is then unreliable."]}, "run_times": {"this_property": ["r²SCAN single point with independent-particle optics (5 atoms, 600 k-points, 73 bands, k·p interpolation between the k-points): 2.0 min on 4 vCPUs (Intel Xeon)."]}}